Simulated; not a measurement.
{"subject": "a clean grain boundary", "material": "Os (hcp)", "boundary": "(11-25)[1-100] symmetric tilt boundary", "method": "Plane-wave PAW DFT in our DFT code, at 0 K, without vibrations or spin–orbit coupling. The cell is a periodic bicrystal of 66 atoms, with two equivalent boundaries about 12 Å apart. r²SCAN relaxed its atoms (to 0.01 eV/Å, from a shaken start in place of the program's test for saddles) and its third vector, with the other two held at r²SCAN's bulk lattice. The boundary's energy is the bicrystal's excess over the perfect crystal, on the same k-points in the plane. The work of separation is the energy to part one boundary into two faces in the same repeat, so it has no plastic work and no larger reconstruction. The faces are as the cut leaves them, and may keep part of the boundary. r²SCAN relaxed the faces on a coarser mesh, and their energy is on the bicrystal's. The values in PBEsol and RPBE are single points on r²SCAN's structures, scaled evenly to each method's own bulk volume. The bicrystal's mesh has 90 k-points, a Gaussian smearing of 0.15 eV is extrapolated to none, and the smooth cutoff's middle is 540 eV in r²SCAN, 450 eV in PBEsol and 450 eV in RPBE. The search for lower electronic states was on for these energies.", "search": "Potentials only proposed the structures. 363 trials, many with annealing, varied the grains' slide and the boundary's number of atoms, in repeats of up to 2 coincidence cells. Most ran on the learned potential NEP89, and the learned potential PET-MAD ranked the best. The first two searches, which were independent, ended on the same energy. r²SCAN relaxed 5 candidates, and this is the lowest that ended soundly, or the simplest within 0.003 J/m² plus 0.7% of it. The cut is the weakest that the potential found among 57 flat and wavy ones, with the two weakest compared in r²SCAN.", "lab_check": "This sort missed its lab check, of clean boundaries in metals. The median of three of our higher-energy boundaries stood for a polycrystal. The energies were measured hot, and ours are at 0 K. Works of separation are unchecked.", "our_tests": "These are of samples from all our crystals. Of 62 boundaries searched again, about three times as long and from other seeds, 4 fell by 3 to 5% in energy and no other by over 1%. In 30, grains 1.7 times as thick changed the energy by 1.3% on average (at most 6.5%), and the excess volume by 0.03 Å (10% of its mean). Relaxing 13 again, with no symmetry and the program's own tolerances and test for saddles, left 12 within 0.5%, while one grain of the other transformed. On six, VASP's r²SCAN was within 3% of our DFT code's in the work of separation, and in the energy within 4%, or 0.003 J/m² for a twin of 0.02.", "geometry": {"relation": "The upper grain is the lower one turned by 180° about the boundary's normal.", "disorientation_deg": 65, "lower_grain's_directions": {"x": "[1-100]", "y": "[5 5 -10 -6]"}, "r²SCAN_lattice_constants_A": [2.738, 2.738, 4.318], "in_series": ["symmetric tilt about [1-100], at 65° (the tilt angle, which is 0° on (0001))"]}, "boundary_energy_J_m2": {"r²SCAN": 2.664, "PBEsol": 2.788, "RPBE": 2.449}, "work_of_separation_J_m2": {"r²SCAN": 5.58, "PBEsol": 5.88, "RPBE": 4.73}, "agreement": "The methods agree on the sign of the boundary's energy, and span 13% of r²SCAN's value. The methods agree on the sign of the work of separation, and span 21% of r²SCAN's value.", "r²SCAN_plain_faces": {"about": "r²SCAN relaxed the perfect crystal's slab, 14 Å thick or more and in its smallest repeat, at the flat cut on this plane that the potential found weakest. Where the grains' planes differ, it's the mean of their two slabs. The work to those faces is the work of that cleaving less the boundary's energy.", "work_of_cleaving_the_perfect_crystal_J_m2": 8.32, "work_of_separation_to_those_faces_J_m2": 5.66}, "r²SCAN_form": {"about": "A bond joins atoms within 3.28 Å. An atom is disturbed if its nearest shells, of twelve or more atoms, lie, as a root mean square, over a tenth of the shortest bond from their places in either grain. A hole's radius is the distance from its middle to the nearest nucleus. Counts are for one boundary.", "excess_volume_A3_per_A2": 0.36, "repeat_in_coincidence_cells": 1, "repeat's_area_A2": 38.4, "the_boundary's_plane_is": "a mirror", "disturbed_atoms_per_nm2": 28.7, "net_bonds_missing_per_nm2": 15.6, "bonds_cut_in_separation_per_nm2": 46.9, "shortest_distances_A": {"bicrystal": {"Os–Os": 2.35}, "bulk": {"Os–Os": 2.68}}, "roomiest_hole's_radius_A": {"bicrystal": 2.26, "bulk": 1.91}}, "r²SCAN_sites": {"about": "The 11 most disturbed of the boundary's unlike sites, and then the bulk's.", "columns": ["element", "height_over_the_boundary_A", "in_each_repeat", "bonds", "shortest_bond_A", "mean_bond_A", "voronoi_volume_A3", "bader_charge_e"], "rows": [["Os", 0.0, 1, 12, 2.66, 2.91, 17.3, 0.02], ["Os", 0.0, 1, 12, 2.76, 2.82, 16.4, -0.03], ["Os", 0.0, 1, 10, 2.56, 2.66, 14.6, -0.06], ["Os", 1.17, 2, 10, 2.35, 2.65, 14.2, -0.01], ["Os", 1.3, 2, 11, 2.58, 2.7, 14.6, -0.03], ["Os", 1.93, 2, 11, 2.62, 2.72, 15.2, 0.01], ["Os", 1.62, 2, 12, 2.62, 2.79, 15.3, 0.0], ["Os", 2.44, 2, 11, 2.56, 2.68, 14.2, 0.0], ["Os", 3.06, 2, 12, 2.64, 2.75, 14.6, 0.0], ["Os", 2.72, 2, 12, 2.53, 2.72, 14.1, 0.0], ["Os", 3.55, 2, 12, 2.52, 2.7, 13.8, 0.04], ["Os", "bulk", null, 12, 2.68, 2.71, 14.0, 0.0]]}, "r²SCAN_other_forms": [{"repeat_in_coincidence_cells": 2, "boundary_energy_J_m2": 2.842, "excess_volume_A3_per_A2": 0.35}, {"repeat_in_coincidence_cells": 1, "boundary_energy_J_m2": 2.851, "excess_volume_A3_per_A2": 0.35}], "r²SCAN_structure": {"about": "The relaxed bicrystal, in Cartesian Å. One boundary lies at z = 12.42, and the other at about 0.", "cell": [[4.742, 0.0, 0.0], [2.371, 8.093, 0.0], [0.0, 0.0, 24.832]], "atoms": ["Os 2.73 0.06 0.00", "Os 1.96 4.65 0.00", "Os 4.98 1.49 0.00", "Os 4.33 5.77 1.17", "Os 2.73 2.28 1.30", "Os 6.74 6.88 1.62", "Os 5.15 3.40 1.93", "Os 4.33 8.06 2.44", "Os 2.72 4.60 2.72", "Os 4.36 1.14 3.06", "Os 5.19 5.79 3.55", "Os 1.94 2.32 3.82", "Os 2.76 6.93 4.19", "Os 4.35 3.47 4.52", "Os 2.78 0.01 4.95", "Os 2.00 4.61 5.31", "Os 0.38 1.16 5.64", "Os 4.34 5.79 6.04", "Os 2.77 2.31 6.38", "Os 6.73 6.93 6.78", "Os 5.12 3.48 7.11", "Os 4.33 8.08 7.47", "Os 2.77 4.62 7.90", "Os 4.36 1.16 8.22", "Os 5.17 5.78 8.60", "Os 1.92 2.30 8.87", "Os 2.76 6.95 9.36", "Os 4.40 3.50 9.69", "Os 2.78 0.03 9.97", "Os 1.96 4.70 10.49", "Os 0.37 1.21 10.79", "Os 4.38 5.81 11.12", "Os 2.78 2.32 11.24", "Os 4.38 8.04 12.42", "Os 5.15 3.44 12.42", "Os 2.13 6.61 12.42", "Os 2.78 2.32 13.59", "Os 4.38 5.81 13.71", "Os 0.37 1.21 14.04", "Os 1.96 4.70 14.35", "Os 2.78 0.03 14.86", "Os 4.40 3.50 15.14", "Os 2.76 6.95 15.47", "Os 1.92 2.30 15.96", "Os 5.17 5.78 16.23", "Os 4.36 1.16 16.61", "Os 2.77 4.62 16.94", "Os 4.33 8.08 17.36", "Os 5.12 3.48 17.72", "Os 6.73 6.93 18.06", "Os 2.77 2.31 18.46", "Os 4.34 5.79 18.79", "Os 0.38 1.16 19.19", "Os 2.00 4.61 19.53", "Os 2.78 0.01 19.89", "Os 4.35 3.47 20.31", "Os 2.76 6.93 20.64", "Os 1.94 2.32 21.02", "Os 5.19 5.79 21.28", "Os 4.36 1.14 21.78", "Os 2.72 4.60 22.11", "Os 4.33 8.06 22.39", "Os 5.15 3.40 22.90", "Os 6.74 6.88 23.21", "Os 2.73 2.28 23.54", "Os 4.33 5.77 23.66"]}, "run_times": ["search for the boundary's low forms, on the learned potential NEP89 (in LAMMPS) and the learned potential PET-MAD, 2 runs: 274 to 285 s each on 16 vCPUs (Intel Xeon).", "r²SCAN relaxation of the bulk, in our DFT code (2 atoms): 34 s on 16 vCPUs (AMD EPYC).", "r²SCAN relaxation of one form of the boundary, with single points of it and of the perfect crystal, in our DFT code, 3 runs (66 to 68 atoms): 360 to 1,542 s each on 16 vCPUs (AMD EPYC, Intel Xeon).", "r²SCAN relaxation of one form of the boundary, with single points of it and of the perfect crystal, in our DFT code (134 atoms): 1,458 s on 32 vCPUs (Intel Xeon).", "r²SCAN relaxation of one form of the boundary, with single points of it and of the perfect crystal, in our DFT code (134 atoms): 48 s on one H100.", "r²SCAN single points of the bicrystal and the perfect crystal, in our DFT code, 3 runs (66 to 134 atoms): 51 to 100 s each on one H100.", "search for the weakest cut, on the learned potential PET-MAD (66 atoms): 86 s on 16 vCPUs (AMD EPYC).", "r²SCAN relaxation and single point of the cleaved cell, in our DFT code, 3 runs (40 to 66 atoms): 58 to 125 s each on one H100.", "PBEsol relaxation of the bulk, in our DFT code (2 atoms): 21 s on 16 vCPUs (AMD EPYC).", "PBEsol single points of the bicrystal and the perfect crystal, in our DFT code (66 atoms): 43 s on one H100.", "PBEsol single point of the cleaved cell, in our DFT code (66 atoms): 28 s on one H100.", "RPBE relaxation of the bulk, in our DFT code (2 atoms): 18 s on 16 vCPUs (AMD EPYC).", "RPBE single points of the bicrystal and the perfect crystal, in our DFT code (66 atoms): 46 s on one H100.", "RPBE single point of the cleaved cell, in our DFT code (66 atoms): 34 s on one H100.", "search for the perfect crystal's weakest flat cut, on the learned potential PET-MAD (40 atoms): 32 s on 8 vCPUs (AMD EPYC)."]}